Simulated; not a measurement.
{"formula": "Ca4Ta2O9", "space_group": "P6_3/m", "property": "elastic stiffness", "method": {"name": "r²SCAN, from the stresses under strains of about 1% with the atoms relaxed, at 0 K", "program": "dft", "known_error": "In our tests of r²SCAN on semiconductors and insulators without moments, the bulk modulus was typically 6% from the measured one (167 crystals), and the shear modulus 4%, mostly too high (57)."}, "notes": ["The constants are the independent ones, in Voigt's notation, with x along a and y in the plane of a and b.", "The first three moduli are a polycrystal's, as Hill's means of Reuss's and Voigt's bounds, and they give the sound speeds and the Debye temperature. The hydrostatic bulk modulus is a single crystal's, in the limit of zero pressure. The minimum conductivity is Cahill's estimate of what vibrations alone would carry in the same solid fully disordered, at high temperature, and isn't the crystal's.", "An elastically stable crystal can still have unstable vibrations.", "The values leave out spin–orbit coupling.", "The remaining notes are on the crystal's structure and ground state.", "In a wide-gap oxide of Ti, V, Nb, Ta, Mo or W, the gap in r²SCAN is typically 0 to 15% below the measured edge of absorption, by our tests."], "caution": "The crystal's structure or ground state is in some doubt; see the notes after the results.", "values": {"bulk_modulus_GPa": 108, "shear_modulus_GPa": 52.7, "young_modulus_GPa": 136, "poisson_ratio": 0.29, "elastically_stable": true, "elastic_constants_GPa": {"C11": 222, "C12": 105, "C13": 59.2, "C33": 132, "C44": 46.3}, "density_g_per_cm3": 5.32, "hydrostatic_bulk_modulus_GPa": 102, "bulk_modulus_bounds_GPa": [102, 114], "shear_modulus_bounds_GPa": [51.8, 53.6], "universal_anisotropy_index": 0.28, "bulk_over_shear_modulus": 2.05, "young_moduli_along_x_y_z_GPa": [163, 163, 111], "linear_compressibilities_along_x_y_z_per_TPa": [2.02, 2.02, 5.76], "longitudinal_sound_speed_km_per_s": 5.79, "transverse_sound_speed_km_per_s": 3.15, "mean_sound_speed_km_per_s": 3.51, "debye_temperature_K": 435, "minimum_lattice_thermal_conductivity_W_per_m_K": 1.2}, "structure": {"cell": {"a": 5.655, "c": 15.022}, "sites": [["Ca", "2a", 0, 0, 0.25], ["Ca", "2b", 0, 0, 0], ["Ca", "4f", "1/3", "2/3", 0.1424], ["Ta", "4f", "1/3", "2/3", 0.6499], ["O", "6h", 0.428, 0.0329, 0.25], ["O", "12i", 0.057, 0.3437, 0.598]], "relaxed_in": "r²SCAN", "starting_structure": "a calculated one from the Materials Project"}, "ground_state": {"method": "r²SCAN", "program": "dft", "energy_above_hull_meV_per_atom": 34, "magnetic_order": "none"}, "notes_on_the_results": {"notes": ["The remaining notes are on the crystal's structure and ground state.", "The crystal's relaxation began in space group P-1 with 30 atoms in the primitive cell, and ended within 0.03 Å of the higher symmetry of space group P6_3/m.", "The crystal lies 34 meV per atom above another structure of this formula, one from the Materials Project in space group P2_1/c."]}, "run_times": {"this_property": ["r²SCAN relaxation in a fixed cell for the elastic constants, 13 runs (30 atoms, 50 k-points): from 14 s (1 step) to 53 s (9 steps) on 16 vCPUs, summing to 7.5 min."]}}